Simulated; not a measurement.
{"formula": "Bi2Te3", "space_group": "Fmm2", "property": "spontaneous polarisation and its reversal", "method": {"name": "r²SCAN+rVV10, with a search for a non-polar structure from which the Berry phase could be followed, at 0 K", "program": "The DFT code, with our own scripts for that search", "known_error": "The error of these figures isn't known, since our tests against measurement counted no such run."}, "notes": ["Of three far references that were found, DFT was given only the two that a learned potential, PET-OMat, chose after relaxing each itself. No value here is the potential's.", "References were sought only in the crystal's primitive cell. An antipolar order that needs a larger cell wasn't tried, and could lie far lower, even below the crystal.", "The search can miss a real ferroelectric, as in our tests it did NaNO₂, which reverses by turning its groups.", "The values leave out spin–orbit coupling.", "The remaining notes are on the crystal's structure and ground state.", "The ground state's two gaps alone don't show whether spin–orbit coupling has inverted the bands.", "Without spin–orbit coupling, the gap in r²SCAN+rVV10 of a compound of Pb, Bi or Po can be far wider than the real one, as it is in PbTe and Bi₂Te₃.", "With spin–orbit coupling a gap in r²SCAN+rVV10 is usually too narrow, unless the bands are inverted, so it needn't be nearer the real one than the gap without."], "caution": "Some of these results are doubtful; see the notes after them.", "structure": {"cell": {"a": 4.393, "b": 21.723, "c": 7.517}, "sites": [["Bi", "8c", 0, 0.0962, 0], ["Te", "4a", 0, 0, 0.3337], ["Te", "8c", 0, 0.1754, 0.6642]], "relaxed_in": "r²SCAN+rVV10", "starting_structure": "a calculated one from the Alexandria database"}, "values": {"spontaneous_polarisation_μC_per_cm2": null, "switching_barrier_upper_bound_meV_per_atom": null, "polar_well_depth_upper_bound_meV_per_atom": null, "ideal_switching_field_upper_bound_MV_per_cm": null}, "ground_state": {"method": "r²SCAN+rVV10", "program": "dft", "energy_above_hull_meV_per_atom": 16, "magnetic_order": "none"}, "notes_on_the_results": {"notes": ["This run failed a check, so its figures are only in these notes, as calculated, and aren't given as values. The non-polar structure that was found is so distant that, without a firm path to it, it says little of the polar well.", "No polarisation or barrier is given. The reference is a non-polar structure halfway to the reversed crystal, but it has no gap, or one under 0.15 eV, in r²SCAN+rVV10 (whose gaps are usually too narrow). Each atom is taken straight to a nearby place of its kind in the reversed copy, so routes on which a group turns far, and most on which layers slide, aren't tried.", "Relaxed with its symmetry held, the reference has space group C2/m, and came out 254 meV per atom above the crystal.", "With its own axes and origin, it has a = 5.639 Å, b = 20.772 Å, c = 3.966 Å and beta = 132.62°, with Bi at 4g (0, 0.4106, 0), Te at 2a (0, 0, 0) and Te at 4h (0, 0.1893, 0.5).", "Another reference, in space group C2/m, lies 279 meV per atom above the crystal. It gives no polarisation, since it has no gap, or one under 0.15 eV, in r²SCAN+rVV10 (whose gaps are usually too narrow).", "The search found only far references, which take a large shear, or a shift of over 1.2 Å for some atom or 0.56 Å as a root mean square. A real crystal may well not switch by so long a route.", "The remaining notes are on the crystal's structure and ground state.", "The crystal's relaxation moved far from the starting structure.", "The crystal's relaxation began in space group C2 with 5 atoms in the primitive cell, and ended within 0.03 Å of the higher symmetry of space group Fmm2.", "The crystal lies 16 meV per atom above another structure of this formula, a measured one (COD 9012064) in space group R-3m."]}, "run_times": {"this_property": ["The learned potential PET-OMat, screening of polarisation-switching paths (5 atoms, 3 paths): 12 s on 4 vCPUs (AMD EPYC).", "r²SCAN+rVV10 relaxation, 6 runs (5 atoms): from 11 s (216 k-points, 8 steps) to 29 s (528 k-points, 7 steps) on 16 vCPUs (AMD EPYC), summing to 1.9 min.", "Together these used 31 vCPU-minutes."]}}